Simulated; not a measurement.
{"conductor": "Ni2Si (δ phase)", "space_group": "Pnma", "grain_boundary": "asymmetric 48° boundary (0 -1 0)/(3 -2 0)", "series": ["Asymmetric high-angle grain boundaries in Ni2Si (δ phase)"], "method_of_the_energies": "Plane-wave PAW DFT in our DFT code, at 0 K, without vibrations or spin–orbit coupling. The periodic cell has 306 atoms, and two boundaries about 16 Å apart, which an inversion makes alike. r²SCAN relaxed its atoms (to 0.015 eV/Å, on a coarser mesh, and without the program's test for saddles) and its third vector. The energies are single points on a mesh of 20 k-points in the whole zone, in a single layer along the normal, with a Gaussian smearing of 0.15 eV extrapolated to none, and with the search for lower electronic states on. Those in PBEsol and RPBE are on r²SCAN's structures, scaled evenly to each method's own bulk volume. The plane waves fade out smoothly around 480 eV in r²SCAN, 450 eV in PBEsol and 450 eV in RPBE. The boundary's energy is the excess over the perfect crystal, strained as each grain is, on the same k-points in the plane, so that much of their error cancels.", "method_of_the_resistance": "Landauer transmission at zero bias between two semi-infinite perfect crystals, from plane-wave PAW DFT in our DFT code, in r²SCAN, PBEsol and LAK (the meta-GGA of Lebeda, Aschebrock and Kümmel), all on one structure. The junction's potential comes from a slab of 444 atoms, with about 15 Å or more of each crystal, k-points that span 38 Å or more, a Gaussian smearing of 0.1 eV and no search for lower electronic states. Each crystal's potential comes from a bulk run of its own. The plane waves fade out smoothly around 480 eV in r²SCAN, 360 eV in PBEsol and 570 eV in LAK. The conductance per area, G, is averaged over the electrons' energies at 300 K, with the atoms at rest, and is summed over 58 inequivalent k-points in r²SCAN, on a fixed mesh of 14×8. With G₁ and G₂ the perfect crystals' ballistic conductances, the specific resistance is 1/G − (1/G₁ + 1/G₂)/2, a formula that takes the arriving electrons' directions to be randomised. 1 fΩ m² is 10⁻¹⁵ Ω m². The junction is one boundary of the periodic cell, cut midway to the next on each side, and not relaxed again. The program's second, refined self-consistent run was left out.", "structure_found_by": "Learned potentials only proposed the structures. 4 independent searches, and one more from their best, made 9,457 trials on the learned PET-MAD-XS, many with annealing, that varied the grains' slide and the boundary's number of atoms, and exchanged unlike atoms, at the crystal's own composition. The learned PET-MAD ranked the best, and another learned potential annealed the lowest again. r²SCAN relaxed 25 candidates, and this is the lowest that ended soundly, as the relaxation's mesh ranked them. No larger repeat was tried, and the search kept the boundary to a layer about 10 Å thick.", "tests": "These tests began from our usual meshes, which have a single layer of k-points along the normal. We tested one randomly drawn high-angle boundary in each of nine conductors, in r²SCAN. Grains about 1.7 times as thick changed the energy by at most 3%. Outside MoSi2, they changed the resistance by 4% in Cu and by under 2% in the rest. In six, 18 Å of each crystal in place of 11, and a finer sum over k-points, each changed the resistance by under 1%. MoSi2's changed by 7% with a longer slab and by 2% with a finer sum. Searches twice as long, from other seeds, changed the energy by at most 1.9% for eight boundaries in elemental metals and eight in compounds, but two of their resistances by 5 and 9%. For one boundary each in CoAl, RhAl, IrAl, NiSi and NiSi2, 22 Å of each crystal in place of 15 changed the resistance by at most 0.4%, though a crystal's potential had strayed by up to 0.5 eV. On 15 ordered grain boundaries in 11 conductors, 25 Å of each crystal in the slab changed the resistance by at most 0.5%. As a second code, SIESTA with TBtrans repeated 21 of our smaller general boundaries and faults in PBEsol, on the same structures and by the same formula. Of those, 9 had guests, and all were drawn at random. Our DFT code's whole resistance differed from SIESTA's by a median 0.9%, and by at most 19%.", "lab_check": "We found no usable measurement of the resistance of a boundary or fault in such a compound. On elemental metals' clean boundaries this method missed its lab check, as in earlier studies, since real polycrystals resisted up to several times as much. These energies haven't been compared with measurements.", "geometry": {"chosen": "At random, from the boundaries with unlike planes on the two sides that fit a small periodic cell, are turned by over 15° and lie over 10° from a symmetric one. It stands for a general boundary, but isn't a draw from a real film's.", "lower grain": {"plane": "(0 -1 0)", "along_x": "[0 0 -1]"}, "upper grain": {"plane": "(3 -2 0)", "along_x": "[0 0 -1]"}, "disorientation_deg": 48, "that_smallest_equivalent_rotation's_axis_from_the_boundary's_normal_deg": 90, "largest_strain_of_either_grain_in_the_plane_percent": 0.16, "r²SCAN_lattice_constants_A": [4.932, 3.698, 7.009]}, "doubts": ["Some of these results are doubtful; see the notes after them."], "energy_J_m2": {"r²SCAN": 0.95, "PBEsol": 0.94, "RPBE": 0.81}, "resistance": {"r²SCAN": {"specific_resistance_fOhm_m2": 1.68, "conductance_per_fOhm_m2": 0.3113, "perfect_crystal's_ballistic_conductance_per_fOhm_m2": {"lower grain": 0.641, "upper grain": 0.668}, "percent_of_channels_reflected": {"lower grain": 51.4, "upper grain": 53.4}, "percent_that_must_reflect_for_want_of_a_channel_at_the_same_wavevector_of_this_cell": {"lower grain": 9.0, "upper grain": 12.0}, "change_in_the_resistance_on_every_other_k_point_percent": 0.8}, "PBEsol": {"specific_resistance_fOhm_m2": 1.65, "conductance_per_fOhm_m2": 0.3163, "perfect_crystal's_ballistic_conductance_per_fOhm_m2": {"lower grain": 0.649, "upper grain": 0.674}, "percent_of_channels_reflected": {"lower grain": 51.3, "upper grain": 53.1}, "percent_that_must_reflect_for_want_of_a_channel_at_the_same_wavevector_of_this_cell": {"lower grain": 9.0, "upper grain": 12.0}, "change_in_the_resistance_on_every_other_k_point_percent": 1.5}, "LAK": {"specific_resistance_fOhm_m2": 1.75, "conductance_per_fOhm_m2": 0.3011, "perfect_crystal's_ballistic_conductance_per_fOhm_m2": {"lower grain": 0.623, "upper grain": 0.655}, "percent_of_channels_reflected": {"lower grain": 51.6, "upper grain": 54.0}, "percent_that_must_reflect_for_want_of_a_channel_at_the_same_wavevector_of_this_cell": {"lower grain": 9.0, "upper grain": 14.0}, "change_in_the_resistance_on_every_other_k_point_percent": 1.4}}, "its_range_across_methods_as_percent_of_their_mean": 6.2, "resistivity_that_one_such_boundary_across_a_line_every_10_nm_would_add_uOhm_cm": {"r²SCAN": 16.8, "PBEsol": 16.5, "LAK": 17.5}, "resistance_over_that_of_a_wall_that_scatters_every_electron_at_random": {"r²SCAN": 1.1, "PBEsol": 1.1, "LAK": 1.1}, "copper_by_the_same_methods": {"of": "the mean of six asymmetric high-angle grain boundaries", "specific_resistance_fOhm_m2": {"r²SCAN": 0.185, "PBEsol": 0.184, "LAK": 0.19}, "this_one's_over_that": {"r²SCAN": 9.1, "PBEsol": 9.0, "LAK": 9.2}}, "another_form_of_this_boundary": {"about": "In r²SCAN, the highest form on which one of the searches ended, as the relaxation's mesh ranked them.", "energy_J_m2": 0.95, "specific_resistance_fOhm_m2": 1.63}, "the_boundary": {"about": "In r²SCAN, against the perfect crystal with as many atoms. An atom is disturbed if its dozen or so nearest neighbours lie, as a root mean square, over 0.23 Å from their places on either side, where one of the wrong element counts as missing.", "repeat's_area_A2": 103.9, "excess_volume_A3_per_A2": 0.16, "disturbed_atoms_per_nm2": 48.1, "thickness_of_their_layer_A": 6.5, "change_in_pairs_within_2.47_A_per_nm2": {"Si–Si": 0.0, "Si–Ni": 13.5, "Ni–Ni": 21.2}, "shortest_distances_A": {"Si–Si": {"here": 2.5, "in_the_bulk": 3.11}, "Si–Ni": {"here": 2.17, "in_the_bulk": 2.29}, "Ni–Ni": {"here": 2.31, "in_the_bulk": 2.54}}, "roomiest_hole's_distance_to_its_atoms_A": {"here": 2.0, "in_the_bulk": 1.67}}, "structure": {"repeat_in_the_plane_A": [[7.0088, 0.0, 0.0], [0.0, 14.8192, 0.0]], "lower_crystal": {"fills_the_heights_below_A": 0.0, "vectors_A": [[0.0, 4.9397, 0.0], [-7.0088, 0.0, 0.0], [0.0, 0.0, 3.695]], "atoms_A": [["Si", 6.206, 6.371, 2.771], ["Si", 0.802, 3.509, 0.924], ["Si", 4.307, 3.901, 2.771], ["Si", 2.702, 5.979, 0.924], ["Ni", 1.442, 7.2, 2.771], ["Ni", 5.567, 2.679, 0.924], ["Ni", 2.062, 4.731, 2.771], ["Ni", 4.947, 5.149, 0.924], ["Ni", 3.925, 6.567, 2.771], ["Ni", 3.084, 3.312, 0.924], ["Ni", 6.589, 4.097, 2.771], ["Ni", 0.42, 5.782, 0.924]]}, "atoms_between_A": [["Si", 0.81, 3.419, 0.852], ["Ni", 3.08, 3.219, 0.861], ["Ni", 0.413, 5.669, 0.874], ["Ni", 5.57, 2.639, 0.877], ["Ni", 4.903, 5.127, 0.878], ["Si", 2.663, 6.021, 0.882], ["Ni", 0.425, 0.837, 0.884], ["Ni", 5.632, 7.625, 0.89], ["Si", 2.716, 0.963, 0.914], ["Ni", 4.932, 10.123, 0.931], ["Ni", 3.093, 8.274, 0.934], ["Si", 0.823, 8.57, 0.935], ["Ni", 4.98, 0.194, 0.944], ["Ni", 3.086, 13.231, 0.953], ["Si", 2.691, 10.973, 0.965], ["Si", 0.785, 13.378, 1.008], ["Ni", 0.404, 10.835, 1.02], ["Ni", 5.554, 12.584, 1.034], ["Ni", 2.097, 4.696, 2.66], ["Si", 4.332, 3.796, 2.671], ["Si", 6.168, 6.266, 2.676], ["Ni", 3.908, 6.648, 2.683], ["Ni", 6.613, 4.005, 2.703], ["Ni", 1.349, 7.207, 2.717], ["Ni", 1.458, 2.202, 2.722], ["Ni", 6.566, 9.189, 2.756], ["Ni", 3.951, 1.543, 2.758], ["Si", 6.236, 1.371, 2.772], ["Si", 4.314, 8.901, 2.787], ["Ni", 2.063, 14.574, 2.794], ["Ni", 2.076, 9.699, 2.797], ["Ni", 3.928, 11.514, 2.823], ["Si", 4.325, 13.782, 2.828], ["Ni", 1.473, 12.158, 2.913], ["Ni", 6.619, 13.903, 2.935], ["Si", 6.222, 11.453, 2.961], ["Ni", 4.894, 5.143, 4.42], ["Si", 2.633, 6.037, 4.444], ["Ni", 5.609, 7.613, 4.449], ["Ni", 3.082, 3.218, 4.465], ["Ni", 0.373, 5.631, 4.475], ["Si", 0.843, 8.624, 4.526], ["Ni", 5.594, 2.691, 4.589], ["Si", 0.801, 3.391, 4.599], ["Si", 2.715, 0.961, 4.603], ["Ni", 3.115, 8.313, 4.636], ["Ni", 5.019, 0.172, 4.645], ["Ni", 4.96, 10.149, 4.658], ["Ni", 0.447, 0.841, 4.659], ["Ni", 3.182, 13.172, 4.709], ["Si", 2.709, 10.936, 4.718], ["Ni", 0.422, 10.88, 4.855], ["Si", 0.846, 13.357, 4.861], ["Ni", 5.659, 12.585, 5.046], ["Ni", 1.324, 7.12, 6.154], ["Ni", 2.074, 4.667, 6.174], ["Ni", 3.891, 6.52, 6.23], ["Si", 4.329, 3.903, 6.248], ["Ni", 6.541, 9.038, 6.295], ["Ni", 4.007, 1.603, 6.3], ["Si", 6.15, 6.322, 6.302], ["Ni", 1.597, 2.244, 6.467], ["Ni", 2.178, 14.555, 6.48], ["Ni", 1.981, 9.729, 6.535], ["Si", 6.349, 1.683, 6.538], ["Ni", 6.674, 4.061, 6.542], ["Si", 4.254, 9.029, 6.557], ["Ni", 3.884, 11.483, 6.639], ["Si", 4.458, 13.827, 6.703], ["Ni", 6.692, 14.276, 6.734], ["Ni", 1.316, 12.202, 6.925], ["Si", 6.221, 11.231, 6.974], ["Ni", 2.825, 7.869, 7.87], ["Ni", 5.423, 7.74, 8.035], ["Ni", 4.931, 5.226, 8.042], ["Si", 2.608, 5.592, 8.065], ["Si", 0.623, 8.252, 8.117], ["Ni", 3.53, 3.12, 8.188], ["Si", 2.849, 0.909, 8.238], ["Ni", 0.305, 5.985, 8.278], ["Ni", 5.121, 1.104, 8.408], ["Ni", 3.198, 13.248, 8.502], ["Si", 2.596, 10.924, 8.529], ["Ni", 0.568, 1.266, 8.571], ["Ni", 1.185, 3.747, 8.61], ["Si", 5.945, 3.278, 8.675], ["Si", 0.977, 13.827, 8.749], ["Ni", 4.86, 11.309, 8.968], ["Ni", 5.7, 13.701, 8.969], ["Ni", 0.327, 11.671, 9.297], ["Ni", 3.907, 9.068, 9.516], ["Si", 4.303, 6.781, 9.692], ["Ni", 1.388, 9.463, 9.802], ["Si", 6.105, 9.583, 9.804], ["Ni", 2.027, 6.99, 9.936], ["Ni", 3.105, 4.672, 10.07], ["Si", 2.28, 2.427, 10.139], ["Ni", 6.569, 7.333, 10.265], ["Ni", 3.645, 0.248, 10.326], ["Ni", 4.581, 2.586, 10.395], ["Ni", 5.61, 4.971, 10.403], ["Si", 0.829, 5.163, 10.534], ["Si", 4.367, 12.865, 10.621], ["Si", 5.932, 0.737, 10.656], ["Ni", 2.047, 13.024, 10.724], ["Ni", 0.123, 2.905, 10.767], ["Ni", 1.17, 0.581, 10.889], ["Ni", 3.14, 10.793, 10.999], ["Ni", 6.634, 13.374, 11.276], ["Ni", 5.616, 11.093, 11.488], ["Si", 2.58, 8.531, 11.518], ["Si", 0.895, 11.21, 11.537], ["Ni", 4.859, 8.623, 11.675], ["Ni", 3.791, 6.289, 11.857], ["Ni", 0.282, 9.001, 12.023], ["Si", 4.365, 4.039, 12.096], ["Ni", 2.064, 4.211, 12.252], ["Ni", 1.274, 6.689, 12.272], ["Ni", 3.03, 1.87, 12.319], ["Si", 6.019, 6.817, 12.437], ["Si", 2.507, 14.445, 12.464], ["Ni", 4.799, 14.627, 12.563], ["Ni", 5.604, 2.181, 12.679], ["Ni", 6.584, 4.566, 12.701], ["Ni", 3.746, 12.354, 12.84], ["Si", 0.821, 2.421, 12.959], ["Ni", 0.266, 0.188, 13.207], ["Si", 4.404, 10.172, 13.238], ["Ni", 1.255, 12.695, 13.262], ["Ni", 2.116, 10.238, 13.294], ["Si", 5.99, 12.863, 13.422], ["Ni", 3.157, 7.918, 13.636], ["Ni", 6.661, 10.676, 13.778], ["Si", 2.505, 5.704, 13.93], ["Ni", 5.625, 8.38, 14.086], ["Ni", 4.776, 5.851, 14.113], ["Si", 0.912, 8.455, 14.166], ["Ni", 3.806, 3.491, 14.248], ["Si", 4.344, 1.238, 14.326], ["Ni", 0.258, 6.244, 14.529], ["Ni", 2.089, 1.486, 14.625], ["Ni", 1.269, 3.921, 14.669], ["Ni", 3.073, 13.985, 14.699], ["Si", 6.021, 4.111, 14.912], ["Si", 2.487, 11.767, 14.971], ["Ni", 6.536, 1.869, 15.084], ["Ni", 5.598, 14.338, 15.113], ["Ni", 4.775, 11.883, 15.118], ["Si", 0.846, 14.56, 15.375], ["Ni", 3.721, 9.599, 15.377], ["Ni", 0.26, 12.34, 15.6], ["Si", 4.389, 7.399, 15.767], ["Ni", 1.262, 10.015, 15.805], ["Ni", 2.106, 7.497, 15.89]], "upper_crystal": {"fills_the_heights_above_A": 15.933, "vectors_A": [[-7.0088, 0.0, 0.0], [0.0, -14.8192, 0.0], [0.0, 6.0298, 1.2294]], "atoms_A": [["Si", 4.387, 10.65, 19.377], ["Si", -1.019, 10.132, 16.005], ["Si", 2.485, 9.015, 17.533], ["Si", 0.882, 11.767, 17.85], ["Ni", -0.376, 11.196, 19.994], ["Ni", 3.744, 9.586, 15.388], ["Ni", 0.24, 9.561, 18.15], ["Ni", 3.128, 11.221, 17.233], ["Ni", 2.104, 10.779, 19.519], ["Ni", 1.264, 10.003, 15.863], ["Ni", 4.768, 9.144, 17.675], ["Ni", -1.4, 11.638, 17.707]]}}, "notes_on_the_results": {"doubts": ["Atoms in the middle between the two boundaries lie up to 0.2 Å from the crystal's sites, so the junction is strained where it meets the perfect crystals, and a longer cell may give other values.", "In r²SCAN, PBEsol and LAK: a crystal's potential in the slab strays from its bulk's by over 0.15 eV somewhere, so the slab may be too short."]}, "run_times": ["r²SCAN relaxation of the bulk, in our DFT code (12 atoms): 9 s on one H100.", "r²SCAN relaxation of the two strained crystals, in our DFT code (12 atoms): 609 s on 16 vCPUs (AMD EPYC 9755).", "search for the boundary's low forms, on the learned potentials PET-MAD-XS and PET-MAD, 5 runs: 7,259 to 7,399 s each on 32 vCPUs (AMD EPYC).", "anneals by molecular dynamics, and relaxations with a learned potential, and not DFT, 3 runs (294 to 318 atoms): 618 to 655 s each on one shared H100.", "r²SCAN relaxation of a form of the boundary, in our DFT code, 25 runs (294 to 318 atoms): 15 to 49 s each on one H100.", "r²SCAN single points of the grains' perfect crystals, in our DFT code, 2 runs (12 atoms): 7 to 16 s each on one H100.", "r²SCAN single point of the bicrystal, in our DFT code, 2 runs (306 to 318 atoms): 86 to 91 s each on one H100.", "PBEsol relaxation of the bulk, in our DFT code (12 atoms): 12 s on one H100.", "PBEsol single point of the bicrystal, in our DFT code (306 atoms): 79 s on one H100.", "PBEsol single points of the grains' perfect crystals, in our DFT code (12 atoms): 16 s on one H100.", "RPBE relaxation of the bulk, in our DFT code (12 atoms): 13 s on one H100.", "RPBE single point of the bicrystal, in our DFT code (306 atoms): 76 s on one H100.", "RPBE single points of the grains' perfect crystals, in our DFT code (12 atoms): 13 s on one H100.", "r²SCAN transmission in our DFT code, 2 runs (444 to 450 atoms): 380 to 516 s each on one H100.", "PBEsol transmission in our DFT code (444 atoms): 282 s on one H100.", "LAK transmission in our DFT code (444 atoms): 634 s on one H100."]}